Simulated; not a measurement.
{"formula": "Sr2PdCu", "space_group": "P2_1/m", "property": "optical response and colour of a metal", "method": {"name": "r²SCAN", "program": "dft", "known_error": "In our tests on 21 metals, its reflectance near 633 nm missed the measured one by 4 percentage points in the median, but by 19 to 28 in copper, TiN and AuAl₂, and in an earlier test by 38 in VN."}, "notes": ["The spectrum is that of independent particles, without local fields or spin–orbit coupling. The free electrons' damping isn't calculated, but taken as 0.1 eV. The transitions between bands are smeared by 0.1 eV, and their lifetimes, which would smooth peaks and dips, are left out.", "A reflectance is a flat surface's at normal incidence, and the colour is that of its mirror reflection in daylight. They and ε are means over polarisations. The film is free-standing and has that mean ε, and the sunlight is AM1.5G. The sphere is far smaller than the wavelength, and a value for a range is a mean over photon energy.", "r²SCAN puts the filled d bands of Cu too high, so any transitions from them begin too low, in a true metal by some tenths of an eV.", "The lowest plasmon is taken as the first energy at which ε₁ rises through zero with an ε₂ under 2, or under 5 if that zero is sharp. The strongest peak of energy loss can lie far higher."], "structure": {"cell": {"a": 6.151, "b": 4.436, "c": 8.694, "beta": 110.7}, "sites": [["Sr", "2e", 0.2196, 0.25, 0.4324], ["Sr", "2e", 0.2239, 0.25, 0.9286], ["Pd", "2e", 0.6174, 0.25, 0.2791], ["Cu", "2e", 0.6203, 0.25, 0.7798]], "relaxed_in": "r²SCAN", "starting_structure": "a calculated one from the Open Quantum Materials Database"}, "values": {"unscreened_plasma_energy_of_free_electrons_eV": 3.88, "least_unscreened_plasma_energy_over_polarisations_eV": 3.0, "polarisation_of_plasmon_and_onset": "in the direction in which the crystal conducts best", "lowest_plasmon_eV": 6.47, "interband_onset_eV": null, "reflectance_percent": {"450 nm": 43, "550 nm": 50, "633 nm": 55, "650 nm": 56}, "permittivity_at_633_nm": {"ε1": -5.4, "ε2": 12}, "interband_ε2": {"0.5 eV": 16, "0.75 eV": 14, "1 eV": 17, "1.25 eV": 16, "1.5 eV": 16, "2 eV": 11, "3 eV": 7.0, "5 eV": 2.9}, "plasmonic_quality_−ε1/ε2_at_633_nm": 0.45, "colour_CIELAB": {"L*": 76, "a*": 3, "b*": 7, "C*": 8}, "sunlight_absorbed_by_an_opaque_piece_percent": 47, "daylight_through_a_10_nm_film_percent": 43, "width_of_hyperbolic_range_eV": 0.0, "absorption_of_a_small_sphere_in_water_um2_per_um3": {"400 to 700 nm": 29, "700 to 1350 nm": 8.6}, "mean_interband_ε2_from_800_to_2500_nm": 16}, "ground_state": {"method": "r²SCAN", "program": "dft", "energy_above_hull_meV_per_atom": 8, "magnetic_order": "none"}, "notes_on_the_results": {"notes": ["The free electrons' plasma energy is 3.88 eV (4.7 along b, 3.7 at 3° from c and 3.0 nearly perpendicular to the bc plane). The plasmon is given for light polarised in the direction in which the crystal conducts best. With the transitions between bands, the lowest plasmon lies at 6.47 eV, where that polarisation's ε₁ rises through zero and ε₂, with the free electrons' part, is 1.1.", "For light polarised in the direction in which the crystal conducts best, the ε₂ of the transitions between bands is already over 1 at 0.3 eV, the lowest energy that is looked at, so no onset is given. A clear window, in which it stays under 1 just above the plasmon, is looked for only where the plasmon lies under 5 eV.", "At 633 nm, by axis, ε is −10 + 14i along b, −3.2 + 12i nearly perpendicular to the bc plane and −2.7 + 9.4i at 10° from c. Depending on the polarisation, the reflectance runs from 48 to 66%, a contrast of 18 points.", "Between 0.5 and 5 eV, a small sphere of it in water absorbs with its most prominent peak at 4.83 eV, where its cross-section for each volume is 142 μm² per μm³ and ε is −2.4 + 2.1i for the polarisation that absorbs most. The sphere's plasmon needs ε₁ near −3.5 and a small ε₂.", "From 0.89 eV to 1.70 eV, ε₁ is negative for one polarisation and positive for another, and that is the widest of several such stretches. But to count as hyperbolic it has to be larger in size than ε₂ in both, and no such range is 0.05 eV wide. Within that stretch it comes nearest at 1.52 eV, where ε is −6.2 + 21i along b and 3.4 + 11i along c."]}, "run_times": {"this_property": ["r²SCAN single point with independent-particle optics (8 atoms, 270 k-points, 91 empty bands): 39 min on 4 vCPUs (AMD EPYC)."]}}